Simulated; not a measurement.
{"material": "amorphous SiO₂/largely crystalline HfO₂ with an oxide layer of 75% Ta and 25% Mg", "family": "dipole layers between amorphous silica and largely crystalline hafnia", "design": {"dopant": "Mg", "codopant": "Ta", "share": 75}, "added_cations_1e14_per_cm2": {"Mg": 1.81, "Ta": 5.44}, "method": "Learned potentials made this structure. NEP89 quenched the two films, and PET-MAD relaxed them, and then, with every mass set to 25 u, melted the middle of the stack at 5000 K, held it at 3200 K for 4.5 ps, cooled it to 1400 K in 9 ps and then to 100 K, and relaxed it. r²SCAN at 500 eV (PAW, Γ point, dipole correction) then relaxed it for up to 12 steps, towards 0.12 eV/Å. Atoms tagged 0 stayed where the potentials put them, and those tagged 2 moved as one body. The undoped stacks' and crystalline oxides' values were calculated beforehand in the DFT code, with the same PAW files. A threshold shift is the vacuum step of a blank, which is the same stack with a layer of HfO₂, less this stack's.", "check_against_measurements": "This method missed its check: for six elements, differences between mean shifts were 0.32 V off, where 0.25 was allowed and predicting no change gives 0.44. That supports a large change's direction, and not its size. The other quantities are unchecked.", "limits": "There is no silicon channel, gate metal or fixed charge, and the layer was put at the interface by hand. The potentials have no explicit long-range electrostatics. PET-MAD's energies favour large dipoles more than r²SCAN's do, so it probably exaggerates differences between layers. The slab's free faces can set its gap. The melt's height is fixed by an assumed volume for each oxide, which the added thickness mostly repeats.", "note": "This is one small glass. Its step scatters from glass to glass by 0.6 to 1.2 V, depending on the layer, so only the mean of many is a prediction. A state's shares are as the DFT code divides it among the atoms, and another division would give other shares.", "zero_of_the_shifts": "The blank only adds HfO₂ to HfO₂, which should shift nothing, yet its vacuum step lies 0.26 ± 0.05 V from that of the stack with no layer, for an unknown cause. So the zero of these shifts is unsure by about that much, and those from the blank were mostly more negative than the measured ones. This layer's mean shift is negative from the blank and positive from the stack with no layer, so the calculation doesn't show which way it moves a threshold.", "threshold_shift_of_all_cells_V": {"mean": -0.148, "standard_error": 0.067, "cells": 127, "mean_from_the_stack_with_no_layer": 0.116}, "r2SCAN": {"vacuum_step_hafnia_less_silica_eV": -1.382, "slab_gap_eV": 3.952, "highest_filled_state_shares": {"Si": 0.0, "O": 0.96, "Hf": 0.03, "Ta": 0.02, "Mg": 0.0}, "lowest_empty_state_shares": {"Si": 0.02, "O": 0.34, "Hf": 0.02, "Ta": 0.62, "Mg": 0.0}, "threshold_shift_V": -0.64, "largest_force_left_eV_per_angstrom": 0.059, "dopants": {"Mg": {"effective_coordination_number": 3.8, "oxygen_bond_angstrom": 1.996, "share_of_its_oxygens_on_Si": 0.43, "share_of_its_oxygens_on_Hf": 0.43}, "Ta": {"effective_coordination_number": 4.9, "oxygen_bond_angstrom": 1.932, "share_of_its_oxygens_on_Si": 0.36, "share_of_its_oxygens_on_Hf": 0.5}}, "Si_O_Si_bridges": 41, "oxygens_on_one_Si": 14, "O_O_bonds": 0}, "structure_from_the_learned_potentials": {"cell_angstrom": [10.5, 10.5, 30.0], "elements": "Si O Si O Si O Si Si O O O Si O Si O O O Si O O O O Si O Si O O O O Si O O O O O O Si Si Si Si Si O O O O O Si O O O O O O O O O Si O O O Si Si O O O Si O Si O O Si Si O O Hf Hf O O Hf O Hf O O O O Hf Hf O Hf O Hf O O Hf O O O O O Hf O Hf O O O O Hf O O O O Hf O O Hf O O Hf Hf O O Hf O Hf Hf O Hf O O O Hf O O O Hf O O O O O O Hf Hf O O O O O O O Ta O O Ta O O O O O Ta O Ta Mg O Ta Ta O O Mg", "tags": "0101000011111101111111011001100100101110100001111000001000010100110100101212211221211221122211122111212111112212111122111222121212212212221212221111111111111111111111111", "positions_angstrom": [[3.743, 9.258, 7.553], [5.633, 3.617, 11.061], [0.996, 9.025, 6.711], [2.996, 2.715, 10.593], [5.669, 6.847, 7.719], [3.729, 0.395, 7.766], [1.188, 6.043, 6.392], [9.689, 3.949, 6.161], [9.98, 8.59, 16.766], [4.827, 1.209, 11.374], [9.144, 3.252, 11.77], [8.61, 0.352, 9.33], [1.359, 8.545, 11.071], [0.165, 3.562, 11.382], [6.398, 7.084, 9.144], [0.958, 4.54, 14.912], [4.948, 2.873, 13.464], [8.201, 7.806, 12.628], [0.278, 4.514, 10.118], [1.926, 0.272, 9.688], [7.045, 4.51, 13.104], [1.159, 4.232, 12.432], [3.985, 4.706, 6.513], [0.673, 2.027, 11.173], [3.94, 5.1, 15.198], [5.349, 4.508, 5.588], [6.988, 3.467, 7.421], [8.807, 0.671, 10.894], [1.007, 3.443, 17.613], [10.188, 5.199, 8.826], [9.614, 4.097, 7.788], [5.2, 0.011, 14.028], [8.946, 6.193, 9.111], [3.477, 3.138, 6.752], [3.178, 5.287, 13.768], [4.702, 2.614, 8.834], [6.269, 3.253, 12.521], [6.166, 9.228, 14.386], [1.556, 5.279, 13.584], [4.295, 1.884, 7.449], [8.743, 1.691, 12.2], [2.595, 9.152, 6.404], [4.532, 5.652, 7.764], [8.241, 4.316, 5.455], [0.747, 9.041, 8.322], [1.079, 6.769, 13.145], [0.75, 8.286, 12.637], [8.374, 9.13, 9.21], [8.325, 6.632, 13.744], [8.18, 1.117, 6.417], [0.695, 7.567, 6.045], [9.844, 1.242, 8.426], [0.072, 10.287, 6.223], [0.232, 5.026, 5.574], [1.196, 9.33, 13.81], [2.716, 5.594, 5.988], [6.854, 4.629, 6.27], [5.634, 1.477, 6.637], [7.288, 1.22, 8.828], [7.176, 1.918, 12.581], [9.772, 1.103, 6.775], [2.09, 1.392, 10.794], [5.046, 8.304, 7.216], [3.22, 8.6, 8.946], [7.873, 7.281, 11.16], [7.955, 7.482, 9.57], [6.85, 6.189, 6.78], [1.789, 9.149, 9.592], [0.929, 5.877, 8.003], [10.278, 2.436, 5.977], [4.62, 2.533, 10.42], [7.044, 1.832, 7.332], [3.555, 3.715, 15.922], [3.088, 3.077, 22.532], [5.319, 1.299, 18.868], [1.839, 6.569, 24.118], [5.942, 4.823, 24.542], [8.1, 3.795, 15.591], [2.94, 10.117, 20.407], [0.692, 4.82, 24.545], [1.84, 3.071, 24.118], [1.972, 1.28, 19.658], [8.337, 3.07, 22.533], [9.035, 1.265, 20.953], [9.652, 1.187, 13.393], [9.751, 8.319, 23.014], [7.089, 3.071, 24.119], [1.364, 6.566, 18.644], [2.85, 3.028, 20.396], [0.695, 8.32, 24.539], [4.502, 8.323, 23.014], [5.616, 10.073, 22.729], [4.242, 4.972, 20.786], [5.73, 4.619, 19.417], [1.031, 1.045, 16.61], [0.694, 1.321, 24.541], [8.336, 6.574, 22.532], [2.534, 1.639, 14.338], [1.748, 8.502, 20.142], [5.711, 8.489, 19.466], [3.135, 4.824, 24.49], [8.087, 6.558, 20.453], [0.365, 6.568, 22.729], [4.189, 3.083, 18.947], [5.96, 8.539, 17.402], [4.218, 8.339, 20.899], [8.392, 9.935, 20.414], [9.389, 6.504, 18.844], [0.367, 3.071, 22.728], [3.086, 10.07, 22.531], [6.771, 2.688, 19.437], [9.752, 4.819, 23.015], [6.581, 10.475, 19.71], [7.132, 4.745, 20.836], [1.764, 2.964, 15.829], [3.424, 6.303, 16.148], [8.386, 1.325, 24.49], [1.838, 10.07, 24.116], [0.056, 8.15, 18.894], [8.687, 4.099, 18.488], [6.248, 1.61, 17.13], [9.752, 1.322, 23.015], [5.944, 1.321, 24.544], [7.088, 6.572, 24.117], [8.524, 3.175, 20.432], [3.136, 8.321, 24.489], [2.824, 6.664, 20.167], [3.136, 1.323, 24.484], [7.084, 8.314, 20.949], [8.383, 4.822, 24.487], [4.502, 4.822, 23.015], [9.63, 4.938, 20.887], [8.387, 8.322, 24.49], [8.336, 10.073, 22.533], [0.171, 4.843, 18.976], [5.616, 3.072, 22.73], [3.087, 6.572, 22.532], [5.945, 8.324, 24.541], [4.222, 1.334, 20.906], [0.363, 10.07, 22.729], [9.632, 8.244, 20.819], [4.504, 1.321, 23.013], [7.09, 10.072, 24.12], [5.615, 6.573, 22.727], [2.724, 9.012, 16.613], [5.109, 8.191, 15.024], [5.526, 5.361, 15.015], [10.324, 10.245, 19.088], [8.987, 1.679, 17.724], [6.425, 6.538, 19.255], [0.23, 1.467, 18.355], [4.034, 7.208, 18.613], [4.193, 10.057, 18.864], [7.517, 3.05, 17.294], [8.213, 8.762, 18.641], [0.004, 2.857, 19.739], [9.648, 8.508, 12.516], [7.761, 6.632, 16.279], [6.191, 4.362, 17.465], [8.028, 8.378, 16.805], [6.939, 8.754, 13.048], [4.081, 1.228, 13.21], [1.03, 9.552, 15.832], [2.532, 0.571, 12.128], [4.153, 7.923, 16.738], [7.364, 5.342, 14.797], [7.407, 9.526, 15.427], [1.825, 4.769, 20.261], [0.965, 0.723, 13.331]]}, "structure_after_r2SCAN": {"cell_angstrom": [10.5, 10.5, 30.0], "elements": "Si O Si O Si O Si Si O O O Si O Si O O O Si O O O O Si O Si O O O O Si O O O O O O Si Si Si Si Si O O O O O Si O O O O O O O O O Si O O O Si Si O O O Si O Si O O Si Si O O Hf Hf O O Hf O Hf O O O O Hf Hf O Hf O Hf O O Hf O O O O O Hf O Hf O O O O Hf O O O O Hf O O Hf O O Hf Hf O O Hf O Hf Hf O Hf O O O Hf O O O Hf O O O O O O Hf Hf O O O O O O O Ta O O Ta O O O O O Ta O Ta Mg O Ta Ta O O Mg", "tags": "0101000011111101111111011001100100101110100001111000001000010100110100101212211221211221122211122111212111112212111122111222121212212212221212221111111111111111111111111", "positions_angstrom": [[3.743, 9.258, 7.553], [5.689, 3.665, 11.043], [0.996, 9.025, 6.711], [3.033, 2.778, 10.612], [5.669, 6.847, 7.719], [3.729, 0.395, 7.766], [1.188, 6.043, 6.392], [9.689, 3.949, 6.161], [10.063, 8.793, 16.806], [4.851, 1.269, 11.39], [9.144, 3.277, 11.698], [8.611, 0.353, 9.321], [1.38, 8.599, 11.075], [0.177, 3.604, 11.374], [6.398, 7.084, 9.144], [0.996, 4.659, 14.942], [4.962, 2.979, 13.437], [8.228, 7.929, 12.601], [0.32, 4.58, 10.13], [1.967, 0.3, 9.701], [7.102, 4.559, 13.139], [1.13, 4.257, 12.477], [3.985, 4.706, 6.513], [0.695, 2.086, 11.104], [3.972, 5.268, 15.17], [5.349, 4.508, 5.588], [6.988, 3.467, 7.421], [8.799, 0.68, 10.885], [1.104, 3.653, 17.647], [10.188, 5.199, 8.826], [9.614, 4.097, 7.788], [5.272, 0.156, 14.066], [8.946, 6.193, 9.111], [3.477, 3.138, 6.752], [3.181, 5.409, 13.748], [4.702, 2.614, 8.834], [6.314, 3.326, 12.521], [6.249, 9.375, 14.391], [1.558, 5.354, 13.578], [4.295, 1.884, 7.449], [8.754, 1.727, 12.169], [2.595, 9.152, 6.404], [4.532, 5.652, 7.764], [8.241, 4.316, 5.455], [0.747, 9.041, 8.322], [1.051, 6.828, 13.12], [0.771, 8.363, 12.642], [8.379, 9.142, 9.167], [8.343, 6.743, 13.7], [8.18, 1.117, 6.417], [0.695, 7.567, 6.045], [9.844, 1.242, 8.426], [0.072, 10.287, 6.223], [0.232, 5.026, 5.574], [1.23, 9.4, 13.818], [2.716, 5.594, 5.988], [6.854, 4.629, 6.27], [5.634, 1.477, 6.637], [7.288, 1.22, 8.828], [7.197, 1.972, 12.58], [9.772, 1.103, 6.775], [2.123, 1.448, 10.786], [5.046, 8.304, 7.216], [3.22, 8.6, 8.946], [7.892, 7.375, 11.146], [7.962, 7.498, 9.551], [6.85, 6.189, 6.78], [1.801, 9.179, 9.59], [0.929, 5.877, 8.003], [10.278, 2.436, 5.977], [4.654, 2.584, 10.426], [7.044, 1.832, 7.332], [3.608, 3.883, 15.91], [3.175, 3.35, 22.565], [5.405, 1.559, 18.903], [1.926, 6.842, 24.151], [6.03, 5.097, 24.575], [8.191, 3.988, 15.618], [3.04, 10.37, 20.443], [0.78, 5.093, 24.578], [1.927, 3.345, 24.151], [2.061, 1.529, 19.695], [8.424, 3.344, 22.566], [9.102, 1.533, 20.981], [9.684, 1.252, 13.355], [9.838, 8.592, 23.047], [7.176, 3.345, 24.152], [1.441, 6.82, 18.69], [2.947, 3.29, 20.427], [0.782, 8.593, 24.572], [4.589, 8.597, 23.047], [5.704, 10.346, 22.762], [4.331, 5.232, 20.823], [5.815, 4.894, 19.441], [1.108, 1.221, 16.679], [0.782, 1.595, 24.574], [8.424, 6.848, 22.565], [2.564, 1.751, 14.367], [1.842, 8.776, 20.153], [5.805, 8.751, 19.484], [3.223, 5.098, 24.523], [8.173, 6.826, 20.49], [0.452, 6.841, 22.762], [4.279, 3.349, 18.975], [6.042, 8.733, 17.404], [4.308, 8.604, 20.922], [8.473, 10.201, 20.443], [9.465, 6.76, 18.868], [0.454, 3.345, 22.761], [3.173, 10.344, 22.564], [6.853, 2.954, 19.462], [9.839, 5.093, 23.048], [6.678, 10.736, 19.715], [7.219, 5.006, 20.854], [1.828, 3.11, 15.87], [3.488, 6.486, 16.124], [8.474, 1.598, 24.523], [1.925, 10.343, 24.148], [0.129, 8.402, 18.925], [8.78, 4.349, 18.519], [6.318, 1.87, 17.163], [9.839, 1.595, 23.048], [6.031, 1.595, 24.577], [7.175, 6.846, 24.15], [8.603, 3.436, 20.462], [3.224, 8.595, 24.522], [2.905, 6.921, 20.2], [3.223, 1.597, 24.516], [7.165, 8.586, 20.976], [8.47, 5.096, 24.52], [4.589, 5.096, 23.048], [9.722, 5.206, 20.909], [8.474, 8.596, 24.523], [8.423, 10.346, 22.566], [0.253, 5.094, 19.002], [5.703, 3.345, 22.763], [3.174, 6.845, 22.565], [6.032, 8.598, 24.574], [4.313, 1.6, 20.933], [0.45, 10.344, 22.762], [9.712, 8.499, 20.848], [4.591, 1.595, 23.046], [7.177, 10.345, 24.152], [5.703, 6.847, 22.76], [2.833, 9.211, 16.607], [5.204, 8.325, 15.025], [5.553, 5.52, 14.967], [10.388, 10.494, 19.151], [9.069, 1.928, 17.778], [6.514, 6.806, 19.291], [0.312, 1.711, 18.414], [4.109, 7.422, 18.631], [4.283, 10.315, 18.883], [7.6, 3.293, 17.333], [8.287, 9.009, 18.661], [0.09, 3.112, 19.781], [9.677, 8.624, 12.503], [7.824, 6.827, 16.25], [6.295, 4.633, 17.483], [8.095, 8.559, 16.831], [6.996, 8.906, 13.034], [4.108, 1.327, 13.23], [1.111, 9.706, 15.859], [2.55, 0.669, 12.149], [4.236, 8.094, 16.74], [7.398, 5.493, 14.794], [7.492, 9.685, 15.425], [1.917, 5.017, 20.277], [0.997, 0.808, 13.355]]}, "run_times": ["melt and quench of 2 cells with the learned potential PET-MAD, 64 runs (169 atoms): 2,224 to 4,476 s each on 4 vCPUs (AMD EPYC, Intel Xeon).", "r²SCAN relaxation, 128 runs (169 atoms): 119 to 1,225 s each on 16 vCPUs (AMD EPYC, Intel Xeon).", "HSE06 single point, 4 runs (169 atoms): 440 to 830 s each on 16 vCPUs (AMD EPYC, Intel Xeon)."]}